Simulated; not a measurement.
{"formula": "ZnAl2TeSe3", "space_group": "P1", "property": "lattice thermal conductivity", "of": {"temperature_K": 600}, "method": {"name": "the phonons' Boltzmann equation with three-phonon, four-phonon and isotope scattering, and wave-like tunnelling between branches, on forces from r²SCAN+rVV10", "program": "The DFT code, phono3py 4.13 and FourPhonon 1.3, with our own scripts for the force constants", "known_error": "In our test of r²SCAN near 300 K on 44 crystals that are bonded in three dimensions, it lay typically 13% above single crystals' measured values and 50% above polycrystals', and one in ten was off by a factor of 2."}, "notes": ["Te and Se are ordered here on sites with like surroundings, over which a real sample may mix them at random. The conductivity is the ordered model's. Scattering by disorder is left out, so the disordered alloy's may be several times lower, above all where it mixes unlike masses.", "The conductivity is a mean over directions, for the perfect lattice as it is at 0 K, whether or not that survives to this temperature.", "The force constants were fitted to the forces in 296 randomly displaced supercells, with Born charges found by perturbation theory with r²SCAN.", "The strongest bonds set the cubic forces' share, which says little of a loosely held atom.", "The carriers' medians are weighted by the heat that each mode carries, and that of the free path needn't be the product of the other two. These medians follow whichever modes still carry the heat, so more scattering can raise them.", "Branches are counted from the lowest at each wavevector.", "The phonons' mesh has 1,573 wavevectors, and a listed mode's share of the heat is that of all its equivalent wavevectors together. The modes nearest Γ also stand for the longer waves that the mesh misses, so their shares, and those of the lowest frequencies, depend on the mesh.", "Tunnelling between branches is in the conductivity, and is left out of the shares of the heat and of the medians.", "An element's sites are numbered in the order in which the structure lists them.", "Wavevectors q are in the reciprocal axes of the conventional cell.", "The values leave out spin–orbit coupling.", "The remaining notes are on the crystal's structure and ground state.", "The gap in r²SCAN+rVV10 is typically 20 to 30% too narrow, by our tests."], "values": {"conductivity_W_per_m_K": 3.9, "conductivity_by_axis_W_per_m_K": {"a": 3.7, "b": 3.7, "c": 4.4}, "principal_conductivities_W_per_m_K": [3.5, 3.7, 4.5], "isotopically_pure_conductivity_W_per_m_K": 4.0, "conductivity_in_100_nm_grains_W_per_m_K": 2.5, "conductivity_by_axis_within_one_100_nm_grain_W_per_m_K": {"a": 2.4, "b": 2.3, "c": 2.7}, "frequency_below_which_heat_is_carried_in_100_nm_grains_cm-1": {"50%": 48, "90%": 93}, "percent_of_heat_by_the_lowest_three_branches_in_100_nm_grains": 82, "lattice_thermal_diffusivity_mm2_per_s": 2.5, "isochoric_heat_capacity_MJ_per_m3_K": 1.59, "heat_carriers": {"median_free_path_nm": 52, "median_speed_km_per_s": 2.3, "median_lifetime_ps": 20, "percent_of_heat_capacity_that_carries_half_the_heat": 1.1}, "frequency_below_which_heat_is_carried_cm-1": {"50%": 40, "90%": 76}, "percent_of_heat_by_frequency_cm-1": {"0 to 20": 14, "20 to 40": 35, "40 to 60": 33, "60 to 80": 9, "80 to 100": 4, "100 to 120": 2, "over 120": 3}, "percent_of_heat_by_branch": {"1": 36, "2": 30, "3": 22, "4": 2, "5": 2, "6": 2, "7 to 21": 6}, "modes_that_carry_the_most_heat": [{"branch": 1, "at": "q = (1/13, 0, 0)", "equivalent_wavevectors": 2, "frequency_cm-1": 10, "speed_km_per_s": 3.0, "lifetime_ps": 150, "percent_of_heat": 1.7}, {"branch": 1, "at": "q = (0, 1/11, 0)", "equivalent_wavevectors": 2, "frequency_cm-1": 13, "speed_km_per_s": 2.9, "lifetime_ps": 120, "percent_of_heat": 1.4}, {"branch": 3, "at": "q = (1/13, 0, 0)", "equivalent_wavevectors": 2, "frequency_cm-1": 20, "speed_km_per_s": 4.0, "lifetime_ps": 67, "percent_of_heat": 1.4}, {"branch": 3, "at": "q = (0, 1/11, 0)", "equivalent_wavevectors": 2, "frequency_cm-1": 23, "speed_km_per_s": 3.9, "lifetime_ps": 59, "percent_of_heat": 1.4}, {"branch": 1, "at": "q = (0, 1/11, −1/11)", "equivalent_wavevectors": 2, "frequency_cm-1": 12, "speed_km_per_s": 2.5, "lifetime_ps": 130, "percent_of_heat": 1.2}, {"branch": 3, "at": "q = (0, 0, 1/11)", "equivalent_wavevectors": 2, "frequency_cm-1": 21, "speed_km_per_s": 3.9, "lifetime_ps": 59, "percent_of_heat": 1.2}, {"branch": 1, "at": "q = (0, 0, 1/11)", "equivalent_wavevectors": 2, "frequency_cm-1": 14, "speed_km_per_s": 2.8, "lifetime_ps": 110, "percent_of_heat": 1.1}, {"branch": 3, "at": "q = (1/13, 0, −1/11)", "equivalent_wavevectors": 2, "frequency_cm-1": 25, "speed_km_per_s": 4.4, "lifetime_ps": 42, "percent_of_heat": 1.1}], "heat_capacity_weighted_anharmonic_linewidth_percent_of_frequency": 1.9, "cubic_forces_at_classical_thermal_displacements_percent_of_harmonic": 25, "four_phonon_percent_of_heat_carrying_phonons_scattering": 14, "tunnelling_percent_of_conductivity": 2}, "structure": {"cell": {"a": 5.656, "b": 5.677, "c": 6.763, "alpha": 113.44, "beta": 113.76, "gamma": 91.06}, "sites": [["Zn", "1a", 0, 0, 0], ["Al", "1a", 0.2241, 0.7376, 0.4853], ["Al", "1a", 0.4845, 0.5175, 0.0025], ["Te", "1a", 0.618, 0.1393, 0.7199], ["Se", "1a", 0.1069, 0.6142, 0.7402], ["Se", "1a", 0.377, 0.3851, 0.2583], ["Se", "1a", 0.8605, 0.882, 0.2575]], "relaxed_in": "r²SCAN+rVV10", "starting_structure": "a calculated one from the Open Quantum Materials Database"}, "ground_state": {"method": "r²SCAN+rVV10", "program": "dft", "energy_above_hull_meV_per_atom": 14, "magnetic_order": "none"}, "notes_on_the_results": {"notes": ["The direction of the lowest principal value lies 13° from the normal to b and c.", "The conductivity would be 18% higher without four-phonon scattering, and 1% lower in the relaxation-time approximation.", "Our own correction for the longest sound waves, which phono3py's mesh samples poorly, gives 10% of the conductivity.", "The grains' walls are taken to scatter every phonon. The conductivity in grains includes 0.09 W/(m K) of tunnelling, which was calculated again with the walls' scattering added to the modes' widths. The values by axis within one grain include tunnelling.", "By the fitted force constants, the lowest optical mode at Γ is 75 cm⁻¹, with 37% of its kinetic energy on Se (18% on Se1 and 11% on Se3), 33% on Te and 26% on Zn; and the lowest mode of the waves that double the cell, at q = (0, 1/2, 1/2), is 48 cm⁻¹, with 41% of its kinetic energy on Se (21% on Se2 and 15% on Se3), 34% on Te, 13% on Zn and 11% on Al. A mode can be low because its atoms are heavy, so these shares needn't show which atom is held most loosely.", "A separate calculation of its harmonic spectrum, by frozen waves, found no imaginary mode at its own wavevectors."]}, "run_times": {"this_property": ["Drawing of randomly displaced supercells: 2 s on 4 vCPUs (AMD EPYC).", "r²SCAN+rVV10 single point, 194 runs: from 7 s (21 atoms, 18 k-points) to 18 s (35 atoms, 12 k-points) on 16 vCPUs, summing to 34 min.", "r²SCAN+rVV10 single point, 106 runs: from 13 s (21 atoms, 9 k-points) to 26 s (28 atoms, 9 k-points) on 4 vCPUs (AMD EPYC), summing to 32 min.", "r²SCAN DFPT permittivity and Born charges with their ground state (7 atoms, 100 k-points, further k-points of its own for the field's response): 61 s on 16 vCPUs (AMD EPYC).", "phono3py and FourPhonon, phonon Boltzmann transport with three-phonon scattering and randomly sampled four-phonon processes, after a fit of force constants to given forces (7 atoms, 1,573 three-phonon q-points): 9.4 min on 16 vCPUs (Intel Xeon).", "Together these used 14 vCPU-hours."]}}